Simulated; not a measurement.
{"formula": "CuGePS", "space_group": "R3m", "property": "Seebeck coefficient against doping and temperature", "of": {"carriers": "electrons"}, "method": {"name": "Boltzmann equation at a constant relaxation time, on r²SCAN's bands with spin–orbit coupling", "program": "The DFT code and BoltzTraP2 26.3.1", "known_error": "In our tests on six undoped semimetals at 300 K, it had the wrong sign in four, and missed the measured coefficients by 9 to 177 μV/K. In later tests with the DFT code on ScAs and WSi₂, whose bands overlap by over 1 eV, it had the right signs, and missed their small coefficients by up to 7 μV/K. In our tests on 18 doped crystals with gaps under 1 eV in r²SCAN, it missed 76 measured coefficients by 24 μV/K in the median, and nine in ten by under 100."}, "notes": ["BoltzTraP2 interpolated the bands from 441 k-points that symmetry leaves distinct, and misses further points near the edges by about 1 meV.", "The undoped values hang on the gap, and the coefficient above all on the assumption that electrons and holes have the same relaxation time.", "Each mass is that of one parabolic band with as many electrons and the same conductivity or Seebeck coefficient. Those are of the electrons alone, and count the undoped crystal's own among them.", "The values without an axis are for grains of all orientations side by side.", "While one sign of carrier conducts, the coefficient depends on how the relaxation time changes with energy, and not on its length. The second set of values has scattering in proportion to the density of states, which in doped crystals missed measurements by more, nearly always falling short, and sometimes had the wrong sign.", "Doping only moves the Fermi level in the static crystal's bands, which is crude at 10²¹ per cm³. Phonon drag and polarons are left out, and whether the crystal can be so doped or so heated isn't calculated.", "The remaining notes are on the crystal's structure and ground state.", "r²SCAN puts Cu's and Ag's filled d levels too high, so such a compound's gap is typically 0.6 to 1.1 eV too narrow, and can close."], "caution": "Some of these results are doubtful; see the notes after them.", "values": {"net_doping_per_cm3": [1e+18, 1e+19, 1e+20, 1e+21], "seebeck_coefficient_microvolt_per_K": {"300 K": [-89, -146, -108, -37], "600 K": [-80, -96, -149, -72], "900 K": [-85, -92, -137, -105]}, "seebeck_coefficient_with_scattering_by_density_of_states_microvolt_per_K": {"300 K": [-108, -128, -67, -7], "600 K": [-96, -101, -102, -21], "900 K": [-89, -91, -98, -39]}, "seebeck_coefficient_by_axis_microvolt_per_K": {"a": {"300 K": [-79, -140, -110, -39], "600 K": [-76, -92, -152, -77], "900 K": [-85, -92, -140, -111]}, "c": {"300 K": [-130, -167, -101, -22], "600 K": [-101, -112, -140, -45], "900 K": [-85, -91, -122, -67]}}, "conductivity_over_relaxation_time_1e18_per_ohm_m_s": {"300 K": [1.5, 1.9, 9.9, 78], "600 K": [5.9, 6.2, 11, 77], "900 K": [12, 12, 16, 75]}, "conductivity_over_relaxation_time_by_axis_1e18_per_ohm_m_s": {"a": {"300 K": [1.8, 2.2, 12, 100], "600 K": [7.2, 7.5, 13, 99], "900 K": [15, 15, 19, 98]}, "c": {"300 K": [0.92, 1.2, 6.3, 35], "600 K": [3.4, 3.5, 6.5, 33], "900 K": [6.4, 6.5, 8.2, 31]}}, "undoped_seebeck_coefficient_microvolt_per_K": {"300 K": -80, "600 K": -79, "900 K": -84}, "undoped_seebeck_coefficient_with_scattering_by_density_of_states_microvolt_per_K": {"300 K": -104, "600 K": -96, "900 K": -88}, "undoped_seebeck_coefficient_by_axis_microvolt_per_K": {"a": {"300 K": -69, "600 K": -74, "900 K": -84}, "c": {"300 K": -123, "600 K": -99, "900 K": -85}}, "undoped_conductivity_over_relaxation_time_1e18_per_ohm_m_s": {"300 K": 1.5, "600 K": 5.9, "900 K": 12}, "undoped_conductivity_over_relaxation_time_by_axis_1e18_per_ohm_m_s": {"a": {"300 K": 1.8, "600 K": 7.2, "900 K": 15}, "c": {"300 K": 0.9, "600 K": 3.3, "900 K": 6.4}}, "undoped_carriers_of_each_sign_per_cm3": {"300 K": 9.7e+18, "600 K": 4.2e+19, "900 K": 9.5e+19}, "fermi_level_above_the_conduction_band_bottom_eV": {"300 K": [-0.01, 0.0, 0.09, 0.35], "600 K": [0.0, 0.0, 0.07, 0.34], "900 K": [0.01, 0.01, 0.05, 0.32]}, "conductivity_mass_in_electron_masses": {"300 K": [0.27, 0.27, 0.28, 0.36], "600 K": [0.29, 0.29, 0.3, 0.37], "900 K": [0.32, 0.32, 0.32, 0.37]}, "seebeck_mass_in_electron_masses": {"300 K": [0.82, 0.82, 0.86, 1.2], "600 K": [0.89, 0.9, 0.92, 1.2], "900 K": [1.0, 1.0, 1.0, 1.3]}, "highest_power_factor_over_relaxation_time_1e10_W_per_m_K2_s": {"300 K": 12, "600 K": 41, "900 K": 83}, "doping_at_that_power_factor_per_cm3": {"300 K": 1e+20, "600 K": 1e+21, "900 K": 1e+21}, "seebeck_coefficient_at_that_power_factor_microvolt_per_K": {"300 K": -110, "600 K": -72, "900 K": -105}, "with_a_coefficient_of_at_least_100_microvolt_per_K": {"highest_power_factor_over_relaxation_time_1e10_W_per_m_K2_s": {"600 K": 37}, "doping_at_that_power_factor_per_cm3": {"600 K": 4e+20}, "seebeck_coefficient_at_that_power_factor_microvolt_per_K": {"600 K": -101}}, "gap_of_these_bands_eV": 0.03}, "structure": {"cell": {"a": 3.747, "c": 18.463}, "sites": [["Cu", "3a", 0, 0, 0], ["Ge", "3a", 0, 0, 0.4928], ["P", "3a", 0, 0, 0.8798], ["S", "3a", 0, 0, 0.3731]], "relaxed_in": "r²SCAN", "starting_structure": "a calculated one, made by putting other elements into a structure from the Materials Project or the Crystallography Open Database and relaxing it with the learned potential PET-OMat"}, "ground_state": {"method": "r²SCAN", "program": "dft", "energy_above_hull_meV_per_atom": 0, "magnetic_order": "none"}, "notes_on_the_results": {"notes": ["The undoped crystal's own electrons and holes change the coefficient by 10 μV/K or more up to 10¹⁹ per cm³ at 300 K, up to 10²⁰ at 600 K and up to 10²⁰ at 900 K, and the second set's often at heavier doping and lower temperature too. Those values hang on the gap, and on giving electrons and holes the same relaxation time. r²SCAN usually makes a gap too narrow. HSE06 gives these bands a gap of 0.63 eV.", "The bands have a gap of 0.03 eV, against a gap or overlap of under 0.05 eV without spin–orbit coupling. A narrow gap or an overlap can change much with the method, and these results with it.", "Within 0.3 eV of their bottom, the conduction bands have minima at the zone-boundary point k = (0, 0.5, 1) (3 valleys) and at Γ (one valley, 0.04 eV higher). Here k is in the reciprocal axes of the conventional cell. Valleys with a barrier of under 15 meV between them count as one.", "If the real crystal has a gap, even HSE06 may leave it too narrow or closed, since the structure was relaxed without one, which can move the bonds that set it.", "The highest power factor is sought among the dopings of 10¹⁷ to 10²¹ per cm³ that give the coefficient the carriers' own sign, and leave the Fermi level within 0.5 eV of the gap. At 600 and 900 K it is still rising at one of those limits. At 600 K its coefficient is under 100 μV/K in size, so the carriers' own conduction of heat would leave a poor thermoelectric."]}, "run_times": {"this_property": ["r²SCAN+SOC single point with band energies, 4 runs (4 atoms, 864 k-points): from 10 s (bands at 53 k-points) to 16 s (bands at 172 k-points) on 16 vCPUs (AMD EPYC), summing to 54 s.", "BoltzTraP2, band interpolation and Boltzmann transport (4 atoms, 10 bands, 441 irreducible k-points): 30 s on 4 vCPUs (Intel Xeon).", "BoltzTraP2, band interpolation and search for valleys (4 atoms, 10 bands, 441 irreducible k-points): 42 s on 4 vCPUs (Intel Xeon).", "Together these used 19 vCPU-minutes."]}}